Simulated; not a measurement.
{"formula": "CrMnPt6", "space_group": "P4/mmm", "property": "magnetic ground state among collinear orders", "method": {"name": "r²SCAN", "program": "dft", "known_error": "On metals of V to Ni other than oxides and halides in our tests, it told rightly whether a magnet has a net moment or is an antiferromagnet in 82 of 96, made strong magnets' net moments 14% too large on average, and gave moments to 13 of 22 that have no magnetic order. Its competing phases and elements may have used any of our builds. Put on one zero, their energies agreed within 0.13 meV per atom in nine of ten, but about one magnetic run in fifty ended in another state."}, "notes": ["The moments are spins alone, and a site's is that within a sphere whose radius is about 0.4 of its atom's shortest bond.", "A label such as Pt1 counts that element's sites, in the structure's order.", "The values with spin–orbit coupling rest on a further run, with no atom moved and the spins started along c. All the others leave it out.", "r²SCAN puts the magnetic metals Cr, Fe and Co too low in energy beside many of their compounds, so one that has been made can seem unstable, most of all where that element is among its competing phases.", "Plain r²SCAN's moments in the antiferromagnetic metals that we tested were about right where the measured ones are large, but 1 to 2 μB too high where those are about 2 μB or less. Plain r²SCAN also gives moments, small or large, to many metals that have no magnetic order."], "caution": "Some of these results are doubtful; see the notes after them.", "values": {"magnetic_order": "antiferromagnetic", "kind_of_order_is_decided_in_this_method": false, "net_moment_μB_per_formula_unit": 0.0, "site_moments_μB": {"Cr": [3.12, -3.12], "Mn": [4.11, -4.11], "Pt1": [0.06, -0.06], "Pt2": [0.22, -0.22], "Pt3": [0.13, -0.13]}, "with_spin_orbit": {"sizes_of_spin_moments_μB": {"Cr": 3.1, "Mn": 4.09, "Pt": {"from": 0.04, "to": 0.2}}}, "without_it_on_the_same_k_points": {"sizes_of_spin_moments_μB": {"Cr": 3.11, "Mn": 4.11, "Pt": {"from": 0.06, "to": 0.22}}}, "list_of_orders": [{"order": "the ground state's order (spins opposed in half of the Cr–Mn pairs at 3.90 Å and none of the Cr–Cr pairs at 3.90 Å)", "energy_meV_per_magnetic_atom": -3.2}, {"order": "parallel spins", "energy_meV_per_magnetic_atom": 0}, {"order": "spins opposed in all of the Cr–Mn pairs at 3.90 Å and half of the Cr–Cr pairs at 3.90 Å", "energy_meV_per_magnetic_atom": 17.7}, {"order": "Cr opposed to Mn (spins opposed in all of the Cr–Mn pairs at 3.90 Å and none of the Cr–Cr pairs at 3.90 Å)", "energy_meV_per_magnetic_atom": 42}]}, "structure": {"cell": {"a": 3.903, "c": 7.826}, "sites": [["Cr", "1a", 0, 0, 0], ["Mn", "1b", 0, 0, 0.5], ["Pt", "1c", 0.5, 0.5, 0], ["Pt", "1d", 0.5, 0.5, 0.5], ["Pt", "4i", 0, 0.5, 0.2483]], "relaxed_in": "r²SCAN", "starting_structure": "a calculated one from the Materials Project"}, "ground_state": {"method": "r²SCAN", "program": "dft", "energy_above_hull_meV_per_atom": 4}, "notes_on_the_results": {"notes": ["By their coarse meshes of k-points, the list's energies can be several meV off.", "The magnetic order is undecided, since the lowest states are too close to rank with confidence. One of them has a net moment of 7.6 μB per formula unit, and the values are for another. Spins are opposed in half of the Cr–Mn pairs at 3.91 Å and in none of the Cr–Cr pairs at 5.52 Å. The spins form (001) layers 3.9 Å apart, two up and two down.", "This is the lowest state found from ten collinear starts. The list's distances and energies, per Cr or Mn atom, are from rougher runs with fewer k-points, on the structure relaxed from parallel spins. With the two compared states relaxed and with the full k-points, this state lies 1.3 meV per Cr or Mn atom below parallel spins. The list leaves out further states, from +20 up.", "In its magnetic order, a distortion shifts atoms by up to 0.02 Å, which is averaged out in the structure that is given."]}}